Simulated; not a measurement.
{"title": "Selective deposition: the packing of a layer of SiMe₃(NMe₂) [(dimethylamino)trimethylsilane] on bare Rh(111)", "series": [{"series": "Selective deposition: a layer of SiMe₃(NMe₂) [(dimethylamino)trimethylsilane] on each surface", "what_changes": "the surface"}, {"series": "Selective deposition: a layer of each inhibitor on bare Rh(111)", "what_changes": "the inhibitor"}], "layer": "a layer of SiC₅H₁₄N from SiMe₃(NMe₂), held by C–Rh and N–Rh bonds", "equation": "SiMe₃(NMe₂) → SiC₅H₁₄N* + ½ H₂", "notation": "A star marks what is bound to the surface.", "method": {"slab": "The slab was cut from the bulk crystal, with 4 atomic layers. The lowest 2 are held at the bulk's places. For this record DFT relaxed all but the 32 held atoms of the slab's 64 (Rh₆₄), in a periodic cell of 10.71 by 10.71 Å at 120° (0.99 nm²) that is 25 Å high.", "dft": "Plane-wave PAW DFT, with a cutoff of 510 eV (around which the plane waves fade out), a 2×2 mesh of k-points shifted from Γ by 0.5 and 0.5 of a step, Gaussian smearing of 0.2 eV and a dipole correction. Each gas is one molecule in a box, at the same cutoff. Structures were converged on r²SCAN+rVV10's own forces, nearly always to 0.04 eV/Å, and to 0.1 unless a doubt says otherwise, by our optimiser, in which a learned potential only chooses the next point. Each energy is then a single point with a search for lower electronic states, magnetic ones included. That search keeps the slab's magnetic order. The values in optB88-vdW, rev-vdW-DF2 and RPBE are such single points on r²SCAN+rVV10's structures, and not those methods' own minima or saddles. RPBE has no dispersion term, so can put a state that dispersion binds, as it does a large adsorbed molecule, far too high.", "form": "Its form is the product of a first reaction on the clean face: scission of one of its C–H bonds. Our rule on r²SCAN+rVV10's rates picked it as the likeliest to last, of the forms that were calculated. The hydrogen that it leaves on the face is taken to go as H₂, with no barrier calculated. The fragment may well go on to lose more, which this layer leaves out.", "search": "Molecules were added one at a time, from 309 starts in all, which the potential PET-MAD (PET-MAD-S 1.6, learned from r²SCAN without spin), with D3(BJ) added, relaxed and ranked. The molecules could change their sites, and evenly spaced starts were tried too. The best were also annealed from 450 K with a second learned potential. At each listed coverage DFT took a few steps from the best few of each search, and relaxed the lowest. A lower packing may exist."}, "known_errors": ["This method's transition states missed our check against measurements: r²SCAN+rVV10 put 18 of 19, mostly of small molecules on silicon and metals, lower against the gas than experiments do, and was off by 0.38 eV on average (76% of their mean size, or 3.7 decades in a rate at 250 °C), and rev-vdW-DF2 by 0.30 eV (59%). A second check judged r²SCAN+rVV10's mean errors by pass marks that we fixed beforehand. Its measurements are mostly of small molecules, and its desorptions mostly of weakly bound ones, near 200 K. The 55 free-energy barriers to desorption from metals were 22% off, mostly too high, which passes, but is no better than guessing one value for all (rev-vdW-DF2 was 30% off, mostly too low, and misses). Without Au and Ag r²SCAN+rVV10's error is 32%, which would miss. The 31 on bare oxides and graphite were 18% off, which passes (rev-vdW-DF2 was 29% off, and misses). The 20 prefactors of desorption were 1.5 decades off, mostly too high, which only just passes, but is no better than guessing one value for all. The 16 free-energy barriers to a first reaction on metals were 26% off, mostly too low, which misses (rev-vdW-DF2 was 26% off, mostly too low, and misses). The 14 free-energy barriers to a layer's decomposition on metals were 51% off, mostly too high, which misses, and is no better than guessing one value for all (rev-vdW-DF2 was 50% off, and misses). The worst was four times too high, in a perfect layer that left its fragments no free site, and 3 more layers gave no value. The 10 chances that a precursor reacts at a collision were 4.2 decades off, too high in 8, which misses, and is no better than guessing one value for all (rev-vdW-DF2 was 4.0 decades off, too high in 8, and misses). About half of those references are our estimates from the dose that saturates a face, whereas the calculation is for its best site. The 12 chances that H₂ or CH₄ reacts at a collision with a metal were 1.6 decades off, too high in 12, which passes (rev-vdW-DF2 was 1.0 decades off, too high in 10, and passes). The 43 full layers' densities were 27% off, which misses. On metals the outcome was right for 42 of 43 molecules that react on heating, and 18 of 27 that leave whole, which misses. Another 5 of its slowest cases hadn't ended. No rate was checked for a precursor of Mo, Ru or Hf, on a native oxide, or for any precursor on a layer.", "Of 30 random early layers that were searched again, twice as hard and from another seed, 28 (nine on conductors) were compared in r²SCAN+rVV10, as the other two had since been given another form. The full layer's count changed in 10 (36%), by one molecule in seven and by two in three, so its density is rough. At the same coverage the mean energy of adding moved by 0.05 eV on average (4% of its mean size), either way. The first molecule's moved by over 0.1 eV in five, and by 0.69 eV (32%) at most.", "In r²SCAN+rVV10 this slab is slightly lower with weak magnetic moments, which are probably an artefact of the functional.", "Every molecule takes one form, that of the first on the clean face, and counts only if it lies about as close to the face as that. Later reactions, such as further bonds to the face or cross-links, are left out, as are the barriers to adding each molecule. The cell holds a whole number of molecules, so the density comes in steps of 1.01 per nm². A real layer has disorder and gaps that so small a cell can't show.", "Energies are electronic ones, extrapolated to no smearing, with no zero-point, thermal or entropy terms and no spin–orbit coupling. They hold for this slab and coverage, and the slab's size wasn't varied for this case.", "These are calculated steps on ideal slabs, and no forecast of whether or where a film grows, even where the methods agree. A rule that we built on such steps called 22 of 50 published cases of selective deposition rightly (44%), where always saying “no selectivity” gets 25."], "coverages": {"about": "An energy of adding is the equation's, for each molecule that was added since the row before, and is negative where that is favourable. Heights are those of each molecule's top atom above the clean face's four highest heavy atoms. The hidden share and the widest opening (a circle's diameter) are of the molecules' van der Waals spheres, seen from straight above. The spacing is the mean distance to the nearest molecule's foot. Charges are Bader's, for each molecule's largest fragment. All but the energies are r²SCAN+rVV10's.", "in_order": [{"molecules": 0, "per_nm2": 0.0, "dipole_e_Å": 0.01, "cell's_moment_muB": 0.7, "work_function_eV": 5.24}, {"molecules": 1, "per_nm2": 1.0, "energy_of_adding_eV": {"r²SCAN+rVV10": -1.28, "rev-vdW-DF2": -0.99, "optB88-vdW": -1.05, "RPBE": 0.94}, "bonds_to_the_face": {"C–Rh": {"for_each_molecule": 1.0, "mean_Å": 2.08}, "N–Rh": {"for_each_molecule": 1.0, "mean_Å": 2.2}}, "heights_Å": [5.4], "spacing_Å": 10.7, "hidden_share": 0.44, "widest_opening_Å": 4.9, "charge_e": -0.08, "dipole_e_Å": 0.74, "cell's_moment_muB": 2.0, "work_function_eV": 3.9}, {"molecules": 2, "per_nm2": 2.0, "is": "the full layer", "bonds_to_the_face": {"C–Rh": {"for_each_molecule": 1.0, "mean_Å": 2.08}, "N–Rh": {"for_each_molecule": 1.0, "mean_Å": 2.22}}, "heights_Å": [5.4, 5.4], "spacing_Å": 4.7, "hidden_share": 0.81, "widest_opening_Å": 3.1, "charge_e": -0.16, "dipole_e_Å": 1.01, "cell's_moment_muB": 3.6, "work_function_eV": 3.41}, {"molecules": 3, "per_nm2": 3.0, "is": "one more than the full layer", "bonds_to_the_face": {"C–Rh": {"for_each_molecule": 1.0, "mean_Å": 2.09}, "N–Rh": {"for_each_molecule": 0.7, "mean_Å": 2.24}}, "heights_Å": [5.4, 5.4, 6.5], "spacing_Å": 4.8, "hidden_share": 1.0, "widest_opening_Å": 0.1, "charge_e": -0.21, "dipole_e_Å": 1.06, "cell's_moment_muB": 4.5, "work_function_eV": 3.3}]}, "full_layer": {"criterion": "By our own criterion the layer is full once further molecules would each gain over 1.0 eV less than the first, on average. That is, roughly and within bounds of our own, how much more weakly a molecule could bind and still be taken up and stay at 200 °C.", "molecules": 2, "per_nm2": 2.0, "count_by_each_method_among_the_listed_coverages": {"r²SCAN+rVV10": 2, "rev-vdW-DF2": 2, "optB88-vdW": 2, "RPBE": 1}}, "values": [{"quantity": "the energy of adding the first molecule", "eV": {"r²SCAN+rVV10": -1.28, "rev-vdW-DF2": -0.99, "optB88-vdW": -1.05, "RPBE": 0.94}, "agreement": "The slab's 3 methods with dispersion agree on the sign, and span 0.29 eV, or 23% of r²SCAN+rVV10's value. RPBE, without dispersion, has the opposite sign to r²SCAN+rVV10."}, {"quantity": "the mean energy of adding a molecule, up to the full layer", "eV": {"r²SCAN+rVV10": -0.87, "rev-vdW-DF2": -0.6, "optB88-vdW": -0.7, "RPBE": 1.6}, "agreement": "The slab's 3 methods with dispersion agree on the sign, and span 0.27 eV, or 31% of r²SCAN+rVV10's value. RPBE, without dispersion, has the opposite sign to r²SCAN+rVV10."}], "notes": ["On a 3×3 mesh of k-points, r²SCAN+rVV10 moves the first molecule's energy by -0.05 eV (4%).", "On a 3×3 mesh of k-points, r²SCAN+rVV10 moves the full layer's mean energy by -0.04 eV (5%).", "In optB88-vdW the atoms' moments differ much from r²SCAN+rVV10's in the clean slab, the cell with 1 molecule, the cell with 2 molecules, the cell with 3 molecules and the layer with a hole.", "In rev-vdW-DF2 the atoms' moments differ much from r²SCAN+rVV10's in the clean slab, the cell with 1 molecule, the cell with 2 molecules, the cell with 3 molecules and the layer with a hole.", "In RPBE the atoms' moments differ much from r²SCAN+rVV10's in the clean slab, the cell with 1 molecule, the cell with 2 molecules, the cell with 3 molecules and the layer with a hole."], "structure": {"about": "The full layer as r²SCAN+rVV10 relaxed it, in Å, without the hydrogens on carbon. The vacuum lies along +z.", "cell_in_the_plane": [[10.71, 0.0], [-5.36, 9.28]], "molecules": ["Si 0.14 9.51 15.60; C -0.37 11.00 14.65; C -1.33 8.40 15.82; C 0.69 9.98 17.34; C 2.86 9.03 15.29; N 1.53 8.54 14.89; C 1.49 7.16 15.40", "Si -0.20 2.86 15.61; C 0.32 1.37 14.66; C 1.28 3.97 15.83; C -0.75 2.38 17.35; C -2.91 3.33 15.27; N -1.58 3.83 14.90; C -1.56 5.20 15.43"], "atoms_of_the_face_that_they_are_bonded_to": "Rh 1.34 8.51 12.68; Rh 5.34 1.56 12.61; Rh 0.00 1.54 12.60; Rh -1.36 3.87 12.69"}, "run_times": ["search for a layer's packing with the learned potential PET-MAD and D3(BJ), 4 runs (85 to 148 atoms): 249 to 757 s each on 32 vCPUs (AMD EPYC).", "r²SCAN+rVV10 relaxation, with the learned potential PET-MAD choosing the steps, 9 runs (64 to 127 atoms): 55 to 793 s each on 16 vCPUs (AMD EPYC, Intel Xeon).", "r²SCAN+rVV10 single point, with a search for lower electronic states, 14 runs (64 to 127 atoms): 386 to 2,025 s each on 16 vCPUs (AMD EPYC, Intel Xeon).", "anneals by molecular dynamics, and relaxations with a learned potential, and not DFT, 3 runs (85 to 127 atoms): 39 to 123 s each on one shared H100.", "r²SCAN+rVV10 start of a relaxation, with the learned potential PET-MAD choosing the steps, 14 runs (85 to 127 atoms): 56 to 342 s each on 16 vCPUs (AMD EPYC, Intel Xeon).", "r²SCAN+rVV10 relaxation of a molecule in the DFT code, with the learned potential PET-MAD choosing the steps, 2 runs (2 to 22 atoms): 13 to 45 s each on 8 vCPUs (AMD EPYC).", "r²SCAN+rVV10 single point of a molecule in the DFT code, with a search for lower electronic states, 2 runs (2 to 22 atoms): 14 to 36 s each on 8 vCPUs (AMD EPYC).", "search for a layer's weakest molecule with the learned potential PET-MAD and D3(BJ) (106 atoms): 52 s on 16 vCPUs (AMD EPYC).", "rev-vdW-DF2 single point, with a search for lower electronic states, 4 runs (64 to 127 atoms): 168 to 232 s each on 16 vCPUs (AMD EPYC, Intel Xeon).", "optB88-vdW single point, with a search for lower electronic states, 4 runs (64 to 127 atoms): 156 to 454 s each on 16 vCPUs (AMD EPYC, Intel Xeon).", "RPBE single point, with a search for lower electronic states, 4 runs (64 to 127 atoms): 176 to 475 s each on 16 vCPUs (AMD EPYC, Intel Xeon).", "rev-vdW-DF2 single point of a molecule in the DFT code, with a search for lower electronic states, 2 runs (2 to 22 atoms): 14 to 46 s each on 8 vCPUs (AMD EPYC).", "optB88-vdW single point of a molecule in the DFT code, with a search for lower electronic states, 2 runs (2 to 22 atoms): 14 to 47 s each on 8 vCPUs (AMD EPYC).", "RPBE single point of a molecule in the DFT code, with a search for lower electronic states, 2 runs (2 to 22 atoms): 7 to 24 s each on 8 vCPUs (AMD EPYC).", "r²SCAN+rVV10 single point, with a search for lower electronic states (106 atoms): 285 s on 32 vCPUs (AMD EPYC)."]}